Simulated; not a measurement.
{"formula": "AgGaO2", "space_group": "I-42d", "property": "band gap under pressure", "method": {"name": "r²SCAN, from cells of slightly less and more volume with the shape and atoms relaxed, at 0 K", "program": "dft", "known_error": "In our tests of r²SCAN on nine mostly stiff crystals without moments, the gap's dE/d ln V was on average 1.0 eV from the measured one and its dE/dP 7 meV per GPa, though a soft crystal's error per GPa can be many times that."}, "notes": ["The remaining notes are on the crystal's structure and ground state.", "r²SCAN puts Cu's and Ag's filled d levels too high, so such a compound's gap is typically 0.8 to 1.5 eV too narrow, and can close."], "caution": "Some of these results are doubtful; see the notes after them.", "structure": {"cell": {"a": 5.113, "c": 8.275}, "sites": [["Ag", "4a", 0, 0, 0], ["Ga", "4b", 0, 0, 0.5], ["O", "8d", 0.3373, 0.25, 0.125]], "relaxed_in": "r²SCAN", "starting_structure": "a calculated one from the Open Quantum Materials Database"}, "values": {"gap_slope_with_pressure_meV_per_GPa": -0.7, "gap_slope_with_log_volume_eV": 0.08, "least_direct_gap_slope_with_log_volume_eV": -0.33, "hydrostatic_bulk_modulus_GPa": 110}, "measured": ["Measured on AgGaO2 (delafossite, R-3m): bulk modulus 172 GPa (powder, high-pressure X-ray diffraction).", "Measured on AgGaO2 (3-layer polytype, R-3m): bulk modulus 169 GPa (powder, synchrotron XRD to 9.7 GPa)."], "ground_state": {"method": "r²SCAN", "program": "dft", "energy_above_hull_meV_per_atom": 88, "band_gap_eV": 0.45, "magnetic_order": "none"}, "notes_on_the_results": {"notes": ["With 2% less and more volume (steps of 0.02 in ln V), and the shape and atoms relaxed, the pressure changes by +2.26 and −2.15 GPa, which is a bulk modulus of 110 GPa. Each 1% of volume changes a by 0.10% and c by 0.81%.", "The r²SCAN gap changes by −2 meV when squeezed and by +1 meV when stretched, so dE/d ln V is 0.08 eV and dE/dP is −0.7 meV per GPa.", "The least direct gap changes by +8 meV when squeezed and by −6 meV when stretched, so its dE/d ln V is −0.33 eV and its dE/dP is 3.0 meV per GPa.", "A slope of under 1 eV in the volume is within the method's error, so even its sign is unsure.", "The remaining notes are on the crystal's structure and ground state.", "The crystal lies 88 meV per atom above another structure of this formula, one from the Materials Project in space group P6_3/mmc."]}, "run_times": {"this_property": ["r²SCAN relaxation in a fixed cell, 7 runs (8 atoms, 400 k-points): from 10 s (1 step) to 19 s (3 steps) on 4 vCPUs (AMD EPYC), summing to 96 s.", "r²SCAN single point with band energies, 3 runs (8 atoms, 200 k-points): from 8 s (bands at 43 k-points) to 10 s (bands at 44 k-points) on 4 vCPUs (AMD EPYC), summing to 27 s.", "Together these used 8.2 vCPU-minutes."]}}